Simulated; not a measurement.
{"formula": "La7BCl12", "space_group": "R-3", "property": "relaxed structure and formation energy", "method": {"name": "r²SCAN+rVV10", "program": "dft", "known_error": "On compounds with a large volume per atom in our tests, it missed measured formation enthalpies by 0.06 eV per atom and volumes by 1.7% on average. Its competing phases and elements may have used any of our builds. Put on one zero, their energies agreed within 0.13 meV per atom in nine of ten, but about one magnetic run in fifty ended in another state."}, "notes": ["A learned potential took the relaxation's first steps, and DFT finished it. No distortion of lower symmetry was looked for, except any that an order of spins or orbitals brings, so the crystal may be unstable against one.", "The hull is built from a list of measured and predicted phases of these elements, in the same method. Most of those were relaxed by a learned potential and then loosely by DFT, which in a few left the potential's cell as it was.", "A label such as La1 counts that element's sites, in the structure's order.", "The formation energy is relative to double hcp La, α-rhombohedral B and Cl₂ molecules.", "Our list of phases has no other structure of this formula, so none was compared.", "Without a U, r²SCAN+rVV10 can turn an insulating oxide or halide with moments into a metal.", "r²SCAN+rVV10 can give a metal moments that are too large, or that the real one lacks, and can choose the wrong order."], "caution": "Some of these results are doubtful; see the notes after them.", "structure": {"cell": {"a": 14.642, "c": 9.816}, "sites": [["La", "3a", 0, 0, 0], ["La", "18f", 0.0407, 0.1662, 0.3375], ["B", "3b", 0, 0, 0.5], ["Cl", "18f", 0.0265, 0.584, 0.1636], ["Cl", "18f", 0.046, 0.1853, 0.8455]], "relaxed_in": "r²SCAN+rVV10", "before_relaxation": {"source": "a calculated one from the Alexandria database", "space_group": "R-3", "cell": {"a": 14.844, "c": 10.091}, "sites": [["La", "3a", 0, 0, 0], ["La", "18f", 0.0391, 0.1653, 0.3437], ["B", "3b", 0, 0, 0.5], ["Cl", "18f", 0.0272, 0.5817, 0.1608], ["Cl", "18f", 0.043, 0.1765, 0.8396]]}}, "values": {"formation_energy_eV_per_atom": -2.301, "energy_above_hull_meV_per_atom": 64, "cohesive_energy_eV_per_atom": 4.88, "band_gap_eV": 0.0, "states_at_fermi_level_per_eV_per_atom": 0.23, "unenhanced_sommerfeld_coefficient_mJ_per_K2_per_mol_of_atoms": 0.54, "density_g_per_cm3": 3.85, "volume_Å3_per_atom": 30.38, "magnetic_order": "ferromagnetic", "kind_of_order_is_decided_in_this_method": true, "net_moment_μB_per_formula_unit": 2.0, "dimensions_of_bonding": 3, "is_polar": false, "nearest_neighbours_Å": {"La–B": 2.72, "La–Cl": 2.86}, "neighbours": {"La1": "6 Cl at 2.88 Å [LaCl₆ octahedron, angles 85 to 95°]", "La2": "1 B at 2.72 Å and 5 Cl at 2.86 to 2.98 Å [LaBCl₅ octahedron, angles 82 to 95°]", "B": "6 La at 2.72 Å", "Cl1": "3 La (1 at 2.86, 1 at 2.89 and 1 at 2.98 Å)", "Cl2": "3 La (1 at 2.88, 1 at 2.94 and 1 at 2.95 Å)"}, "shortest_distances_of_other_pairs_Å": {"La–La": 3.81}, "lowest_mixture_of_other_formulas": [{"formula": "LaCl3", "space_group": "P6_3/m", "share_of_atoms": 0.475, "formation_energy_eV_per_atom": -2.871, "structure_is_from": "the Materials Project"}, {"formula": "LaCl", "space_group": "P6_3/mmc", "share_of_atoms": 0.362, "formation_energy_eV_per_atom": -1.954, "structure_is_by_analogy": true}, {"formula": "La4B4Cl5", "space_group": "C2/m", "share_of_atoms": 0.163, "formation_energy_eV_per_atom": -1.806, "structure_is_from": "the Materials Project"}], "energy_above_that_mixture_meV_per_atom": 64}, "notes_on_the_results": {"notes": ["The states at the Fermi level are averaged over about 0.1 eV. Its bands overlap so little that this average may be what gives it most of them, so they and the Sommerfeld coefficient are only rough.", "Through its 6 Cl, La1 shares edges with 6 La. Through its 5 Cl, La2 shares edges with 2 La, and corners with 6 La (La–Cl–La 81 to 178°). That count leaves out B.", "It has no gap, as the valence and conduction bands overlap, by at least 0.15 eV."]}, "run_times": {"relaxation_and_ground_state": ["The learned potential PET-MAD, first guess at the structure, which DFT may not use (20 atoms): 12 s on 4 vCPUs (AMD EPYC).", "r²SCAN+rVV10 single point, 11 runs: from 7 s to 1.8 min (both of those: 20 atoms, 28 k-points, spin-polarised, light settings) on 16 vCPUs, summing to 5.4 min.", "r²SCAN+rVV10 single point (20 atoms, 28 k-points, light settings): 19 s on 4 vCPUs (Intel Xeon).", "r²SCAN+rVV10 relaxation, 3 runs (20 atoms): from 28 s (4×4×4 k-mesh, 7 steps) to 61 s (28 k-points, spin-polarised, 10 steps) on 16 vCPUs, summing to 2.2 min.", "r²SCAN+rVV10 single point with band energies, 8 runs (20 atoms, 162 k-points, spin-polarised): from 23 s (bands at 15 k-points) to 2.7 min (bands at 89 k-points) on 16 vCPUs, summing to 8.7 min.", "Together these used 4.4 vCPU-hours."]}}